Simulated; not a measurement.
{"formula": "BaCuSi2P3", "space_group": "P2_1/m", "property": "Seebeck coefficient against doping and temperature", "of": {"carriers": "electrons"}, "method": {"name": "Boltzmann equation at a constant relaxation time, on HSE06's bands with spin–orbit coupling, as our own script fitted them to its levels and r²SCAN's", "program": "The DFT code and BoltzTraP2 26.3.1", "known_error": "In our tests on 16 doped crystals with gaps under 1 eV in r²SCAN, it missed 66 measured coefficients by 20 μV/K in the median, and nine in ten by under 70. Our checks add no k-points between the lines that a note describes, so a value can occasionally be off by several times what they show, above all where many bands cross near an edge, as in a supercell."}, "notes": ["Each mass is that of one parabolic band with as many electrons and the same conductivity or Seebeck coefficient.", "The values without an axis are for grains of all orientations side by side. In so low a symmetry the axes are the conductivity's principal ones, which are found anew at each doping and temperature.", "While one sign of carrier conducts, the coefficient depends on how the relaxation time changes with energy, and not on its length. The second set of values has scattering in proportion to the density of states, which in doped crystals missed measurements by more, nearly always falling short, and sometimes had the wrong sign.", "The highest power factor is sought among the dopings of 10¹⁷ to 10²¹ per cm³ that give the coefficient the carriers' own sign, and leave the Fermi level within 0.5 eV of the gap.", "Doping only moves the Fermi level in the static crystal's bands, which is crude at 10²¹ per cm³. Phonon drag and polarons are left out, and whether the crystal can be so doped or so heated isn't calculated."], "structure": {"cell": {"a": 4.56, "b": 10.198, "c": 6.97, "beta": 109.24}, "sites": [["Ba", "2e", 0.2207, 0.25, 0.0088], ["Cu", "2e", 0.4138, 0.25, 0.5973], ["Si", "4f", 0.231, 0.559, 0.5274], ["P", "2e", 0.9147, 0.25, 0.3685], ["P", "4f", 0.3785, 0.5539, 0.2467]], "relaxed_in": "r²SCAN", "starting_structure": "a calculated one from the Open Quantum Materials Database"}, "values": {"net_doping_per_cm3": [1e+18, 1e+19, 1e+20, 1e+21], "seebeck_coefficient_microvolt_per_K": {"300 K": [-415, -222, -69, null], "600 K": [-498, -301, -122, null], "900 K": [-543, -349, -162, null]}, "seebeck_coefficient_with_scattering_by_density_of_states_microvolt_per_K": {"300 K": [-383, -191, -48, null], "600 K": [-461, -265, -90, null], "900 K": [-503, -307, -121, null]}, "seebeck_coefficient_by_axis_microvolt_per_K": {"best conducting": {"300 K": [-411, -218, -66, null], "600 K": [-493, -296, -118, null], "900 K": [-538, -343, -156, null]}, "second": {"300 K": [-414, -220, -66, null], "600 K": [-494, -298, -119, null], "900 K": [-539, -345, -159, null]}, "third": {"300 K": [-453, -256, -86, null], "600 K": [-533, -335, -145, null], "900 K": [-576, -381, -188, null]}}, "conductivity_over_relaxation_time_1e18_per_ohm_m_s": {"300 K": [0.07, 0.69, 6.6, null], "600 K": [0.067, 0.67, 6.4, null], "900 K": [0.064, 0.63, 6.1, null]}, "conductivity_over_relaxation_time_by_axis_1e18_per_ohm_m_s": {"best conducting": {"300 K": [0.11, 1.1, 9.8, null], "600 K": [0.1, 1.0, 9.4, null], "900 K": [0.096, 0.94, 8.8, null]}, "second": {"300 K": [0.082, 0.81, 7.4, null], "600 K": [0.077, 0.77, 7.2, null], "900 K": [0.073, 0.72, 6.8, null]}, "third": {"300 K": [0.017, 0.18, 2.4, null], "600 K": [0.021, 0.22, 2.5, null], "900 K": [0.024, 0.24, 2.6, null]}}, "undoped_seebeck_coefficient_microvolt_per_K": {"600 K": -202, "900 K": -149}, "undoped_seebeck_coefficient_with_scattering_by_density_of_states_microvolt_per_K": {"600 K": -523, "900 K": -407}, "undoped_seebeck_coefficient_by_axis_microvolt_per_K": {"best conducting": {"600 K": -269, "900 K": -191}, "second": {"600 K": -119, "900 K": -87}, "third": {"600 K": null, "900 K": -187}}, "undoped_conductivity_over_relaxation_time_1e18_per_ohm_m_s": {"600 K": 8.2e-05, "900 K": 0.0056}, "undoped_conductivity_over_relaxation_time_by_axis_1e18_per_ohm_m_s": {"best conducting": {"600 K": 0.00012, "900 K": 0.008}, "second": {"600 K": 0.0001, "900 K": 0.0068}, "third": {"600 K": 2.6e-05, "900 K": 0.002}}, "undoped_carriers_of_each_sign_per_cm3": {"600 K": 740000000000000.0, "900 K": 5.4e+16}, "fermi_level_above_the_conduction_band_bottom_eV": {"300 K": [-0.06, 0.0, 0.14, null], "600 K": [-0.18, -0.05, 0.12, null], "900 K": [-0.31, -0.13, 0.09, null]}, "conductivity_mass_in_electron_masses": {"300 K": [0.4, 0.41, 0.43, null], "600 K": [0.42, 0.42, 0.44, null], "900 K": [0.44, 0.44, 0.46, null]}, "seebeck_mass_in_electron_masses": {"300 K": [0.55, 0.54, 0.51, null], "600 K": [0.52, 0.51, 0.5, null], "900 K": [0.5, 0.5, 0.49, null]}, "highest_power_factor_over_relaxation_time_1e10_W_per_m_K2_s": {"300 K": 3.9, "600 K": 9.7, "900 K": 16}, "doping_at_that_power_factor_per_cm3": {"300 K": 3e+19, "600 K": 7e+19, "900 K": 1e+20}, "seebeck_coefficient_at_that_power_factor_microvolt_per_K": {"300 K": -145, "600 K": -148, "900 K": -153}, "gap_of_these_bands_eV": 1.13}, "ground_state": {"method": "r²SCAN", "program": "dft", "energy_above_hull_meV_per_atom": 9, "magnetic_order": "none"}, "notes_on_the_results": {"notes": ["The bands are r²SCAN's, corrected by a fit to HSE06's own levels at 43 k-points. Near the edges the fit misses a point that is left out of it by about 4 meV, on average.", "The bands have a gap of 1.13 eV, against a gap of 0.77 eV in r²SCAN with spin–orbit coupling.", "Within 0.3 eV of their bottom, the conduction bands have minima at the zone-boundary point k = (0, 0, 0.5) (one valley). Here k is in the reciprocal axes of the conventional cell. Valleys with a barrier of under 15 meV between them count as one. Where two bands cross, the interpolation can make the crossing look like a valley.", "The sums count the calculated bands' states within 1.2 eV of the band edges, with BoltzTraP2's limit on the Fermi function's argument (fd._FD_XMAX) set to 60. For the second set, our script finds the mean squared velocity at each energy in bins of 0.005 meV, on up to eight randomly shifted k-meshes.", "BoltzTraP2 interpolated the bands from 844 k-points that symmetry leaves distinct, and misses further points near the edges by about 1 meV. The crystal's lattice planes lie up to 10.2 Å apart, so each k-point near a band edge was put on a line of 12 across the zone, at right angles to those planes. As a check, the sums were repeated with lines of half as many, and with a Fourier series that is smoother from one line to the next, each time with other random shifts. That changes the given tables of Seebeck coefficients and conductivities by 5% or less, with a coefficient's size taken as at least 86 μV/K and at most 500. Any that it changes by over 5%, or doesn't give, is null, as is an axis's coefficient wherever its conductivity is. So is any mass or power factor that rests on one, or itself changes by over 10%, or whose best doping isn't settled.", "The undoped values hang on the gap, and the coefficient above all on the assumption that electrons and holes have the same relaxation time. At 600 and 900 K they hold only for a perfect crystal, since a real one's defects can outnumber so few carriers. At 300 K so few carriers cross the gap that they aren't given.", "A Seebeck coefficient is also null where the Fermi level would lie over 0.5 eV beyond the gap, which wasn't calculated.", "The remaining notes are on the crystal's structure and ground state.", "At its size, the gap in r²SCAN is typically 20 to 40% too narrow, by our tests, and can be under half the real one."]}, "run_times": {"this_property": ["r²SCAN+SOC single point with band energies, 11 runs (14 atoms, 60 k-points): from 14 s (bands at 8 k-points) to 3.7 min (bands at 127 k-points) on 16 vCPUs, summing to 11 min.", "Gaussian-process model of a hybrid's correction to the bands, 3 runs: 1 to 2 s each on 4 vCPUs (AMD EPYC), summing to 5 s.", "HSE06+SOC single point with band energies, 2 runs (14 atoms, 12 k-points, light settings): 2.2 min (bands at 16 k-points) and 2.4 min (bands at 20 k-points) on 16 vCPUs (AMD EPYC).", "BoltzTraP2, band interpolation and Boltzmann transport, 3 runs (14 atoms, 8 bands): from 11 s (638 irreducible k-points) to 13 s (844 irreducible k-points) on 4 vCPUs (Intel Xeon), summing to 36 s.", "BoltzTraP2, band interpolation and search for valleys (14 atoms, 8 bands, 343 irreducible k-points): 3 s on 4 vCPUs (Intel Xeon).", "Together these used 4.3 vCPU-hours."]}}